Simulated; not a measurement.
{"formula": "Ta6MoPt", "space_group": "I4/mmm", "property": "plasma frequency and Fermi velocity", "method": {"name": "r²SCAN", "program": "The DFT code and BoltzTraP2 26.3.1", "known_error": "In our tests on 28 metals, its plasma frequencies missed the measured ones by 13% in the median and were mostly too high, most of all in the magnets Fe and FeSn, at 1.7 and 2.6 times the measured."}, "notes": ["BoltzTraP2 interpolated the bands from 338 irreducible k-points. The sums over the Fermi surface are at 300 K, without spin–orbit coupling. The plasma frequency is Drude's, unscreened. All electrons are taken to have one mean free path λ, which isn't calculated. Correlations that make electrons heavier are left out."], "values": {"plasma_frequency_eV": 4.62, "rms_fermi_velocity_1e5_m_per_s": 4.93, "resistivity_times_mean_free_path_1e-16_ohm_m2": 13.6, "lowest_plasma_frequency_eV": 3.79, "highest_plasma_frequency_eV": 4.99, "resistivity_times_mean_free_path_along_best_axis_1e-16_ohm_m2": 11.7, "resistivity_times_mean_free_path_along_worst_axis_1e-16_ohm_m2": 19.7}, "structure": {"cell": {"a": 4.565, "c": 13.246}, "sites": [["Ta", "4e", 0, 0, 0.2481], ["Ta", "8g", 0, 0.5, 0.1231], ["Mo", "2a", 0, 0, 0], ["Pt", "2b", 0, 0, 0.5]], "relaxed_in": "r²SCAN", "starting_structure": "a calculated one from the Alexandria database"}, "ground_state": {"method": "r²SCAN", "program": "dft", "energy_above_hull_meV_per_atom": 46, "magnetic_order": "none"}, "notes_on_the_results": {"notes": ["The plasma frequency is 4.99 eV in the ab plane and 3.79 along c, with a root mean square of 4.62. On their own k-mesh, these sums have 0.58 states per eV and atom at the Fermi level.", "The resistivity times λ is 11.7 × 10⁻¹⁶ Ω m² in the ab plane and 19.7 along c, with a harmonic mean of 13.6."]}, "run_times": {"this_property": ["r²SCAN single point with band energies, 2 runs (8 atoms, 288 k-points): 14 s (bands at 60 k-points) and 16 s (bands at 153 k-points) on 4 vCPUs (AMD EPYC).", "r²SCAN single point with band energies, 3 runs (8 atoms, 288 k-points): from 10 s (bands at 338 k-points) to 13 s (bands at 320 k-points) on 16 vCPUs (AMD EPYC), summing to 35 s.", "BoltzTraP2, band interpolation and Boltzmann transport, 3 runs (8 atoms): from 7 s (10 bands, 60 irreducible k-points) to 10 s (9 bands, 338 irreducible k-points) on 4 vCPUs (AMD EPYC), summing to 27 s.", "Together these used 13 vCPU-minutes."]}}